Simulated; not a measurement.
{"fragment": "H", "formula": "H", "covered_by": "C*, 16 in the cell, or 9.1 a nm²", "face": "Mo(110)", "about": "Part of a network of reactions for the thermal atomic layer deposition of Mo on itself. The slab was cut from the crystal at rev-vdW-DF2's lattice (a = 3.149 Å), and is 6.7 Å thick, with its lowest 50% of atoms held. In rev-vdW-DF2's tests of this slab with Cl, CO and an adatom, a finer k-mesh than the energies' moved an energy of adsorption by up to 0.03 eV (1.5%), a wider cell (where the site was the same) by 0.02 eV (0.8%), and more held layers by 0.02 eV (0.9%), where the percentages are of those energies' mean size. ", "method": "Plane-wave PAW DFT in our DFT code. rev-vdW-DF2 made the structures and vibrations, from starts that learned potentials proposed, and r²SCAN+rVV10, optB88-vdW and RPBE are single points on those structures. optB88-vdW is close kin to rev-vdW-DF2, so their agreement shows little. RPBE has no dispersion, so it binds large fragments too weakly, to the slab and to each other. A star marks what is adsorbed. Energies are electronic, with no zero-point energy unless they say so. PET-MAD ran with D3 dispersion. The slab is Mo100, with its lowest 50 atoms held, in a cell of 1.75 nm² by 22.5 Å, with a dipole correction. Its k-mesh is 2×2 shifted for structures and 3×3 for energies, which are extrapolated from a Gaussian smearing of 0.2 eV. Each energy had a search for lower electronic states. rev-vdW-DF2's also tested for a magnet, and the other methods have spin only where it found one. In a bond or a structure the slab's atoms are marked (s) and the layer's (l), and z is from the slab's highest atom under the layer alone. Atoms count as bonded within 1.22 times the sum of their covalent radii plus 0.1 Å, and hollows of different stacking aren't told apart. Wavenumbers are with the slab held still, so by the reduced mass the stretch of a bond to one of its atoms is too low, by up to about half where that atom is much the lighter. The layer is held still too, so the stretch of a heavy atom's bond to one of its light atoms can be several times too low. The layer's copies are spectators, and whatever the equation names is added to them. Every structure has that same count, which stay whole on the slab but are arranged anew, and its energy is taken against the layer alone, as its own search arranged it, which needn't be the lowest way. What is added can squeeze the spectators into the rest of a small cell, which can cost more than on a wide face at this coverage. Only a metal atom that is added, bare or in a complex, may bond to spectators, and not if one of its ligands is their like. Any other bond to one counts as another species, and so as another step. Whether such a layer would form, or last at a process's temperature, isn't tested here.", "the_layer_alone_in_rev-vdW-DF2": {"copies_by_their_bonds": {"C to 5 Mo": 7, "C to 4 Mo": 4, "C to 3 Mo": 3, "C to 7 Mo": 1, "C to 6 Mo": 1}, "copies_under_a_slab_atom": 5, "it_rebuilds_the_face": "It moves atoms of the slab by up to about 1.6 Å."}, "known_errors": ["Against 9 binding energies of H, O and small molecules on Ru, Rh and Ir, derived from measurements, the mean absolute error was 0.33 eV (29% of the mean size) in rev-vdW-DF2, 0.49 (43%) in r²SCAN+rVV10, 0.33 (29%) in optB88-vdW and 0.29 (25%) in RPBE. In rev-vdW-DF2, all of them were too strong. RPBE's error is mostly that of NH₃ and two alkanes, which it binds too weakly or not at all. In rev-vdW-DF2, 7 differences between them of over 0.2 eV (0.61 on average) were 25% off, and 100% had the right sign. So rev-vdW-DF2 missed our pass mark (0.2 eV and 25%, with differences under 50% off and 85% right in sign). Trends between faces are barely tested. No measured case had a halogen, a precursor or a large ligand, or was on Mo or a compound.", "That check is of clean faces. Among spectators only two values were checked, water's binding among O on Ru and CO's barrier to burning among O on Rh (with 0.44 of a layer, against the measured 0.5), and the mean absolute error was 0.18 eV (20% of the mean size) in rev-vdW-DF2, 0.33 (37%) in r²SCAN+rVV10, 0.18 (21%) in optB88-vdW and 0.27 (30%) in RPBE. These are too few for a pass.", "A lower arrangement may exist. A fragment that is no step's reactant has seldom had such a start.", "Of 161 random states and tops on covered faces, a search twice as long from another seed found one lower by over 0.1 eV for 29 (18%), by 1.12 eV at most, and only a higher one for 25. It found one for 1 of the 2 that had none.", "In 14 random cases with no spin in the narrower cells, VASP's r²SCAN+rVV10 gave the saddles' heights over their two ends within 0.008 eV of this program's on average (1.0% of their mean size), and 0.04 eV at worst."], "search": "The learned potential PET-MAD relaxed 69 starts, and then 64 changes to the lowest. Some were set aside, as two spectators came within bonding distance (30 starts); it bonded to a spectator (6 starts). Another learned potential relaxed the lowest again. DFT relaxed 4 of the proposed structures.", "reaction": "0.5 H2(g) → H*", "its_energy_eV": {"covered": {"rev-vdW-DF2": -1.26, "r²SCAN+rVV10": -1.41, "optB88-vdW": -1.27, "RPBE": -1.18, "range": "0.23 eV, 18% of their mean size (0.15 eV without RPBE)", "signs": "agree"}, "clean": {"rev-vdW-DF2": -0.7, "r²SCAN+rVV10": -0.81, "optB88-vdW": -0.67, "RPBE": -0.58}}, "rise_from_the_clean_face_eV": {"rev-vdW-DF2": -0.56, "r²SCAN+rVV10": -0.6, "optB88-vdW": -0.6, "RPBE": -0.6, "range": "0.04 eV, 7% of their mean size (0.04 eV without RPBE)", "signs": "agree"}, "in_rev-vdW-DF2": {"bonded": "H to 2 Mo", "bonded_on_the_clean_face": "H to 3 Mo", "bonds_to_the_slab_Å": {"H1–Mo(s)": [1.91, 1.92]}, "bader_charge_e": -0.5, "work_function_eV": {"the_layer_alone": 4.49, "with_it": 4.56}, "wavenumbers_cm-1": "485 1126 1300", "to_the_nearest_spectators_Å": ["H1–C(l) 3.12", "H1–C(l) 3.45", "H1–C(l) 3.63"], "structure_Å": "H1 0.00 0.00 1.37; Mo(s) 0.97 -1.27 0.31; Mo(s) -0.90 1.14 0.13; C(l) -0.35 -2.51 -0.45; C(l) -0.06 2.25 -1.25; C(l) -2.43 2.44 0.21"}, "notes": ["Some of the clean face's values are from a cell of another width."], "notes_on_the_results": {"doubts": ["H*, with the layer, moves an atom of the slab by about 1.93 Å, so it doesn't simply lie on the face as that was cut."]}, "run_times": ["a search for a fragment's layers with the learned potential PET-MAD (129 atoms): 6,055 s on 16 vCPUs (AMD EPYC).", "anneals by molecular dynamics, and relaxations with a learned potential, and not DFT (116 atoms): 157 s on one shared H100.", "relaxations with a learned potential, and not DFT, 2 runs (116 to 117 atoms): 1 to 2 s each on one shared H100.", "rev-vdW-DF2 relaxation of a slab in our DFT code, 9 runs (116 to 117 atoms): 138 to 464 s each on 16 vCPUs (AMD EPYC, Intel Xeon).", "rev-vdW-DF2 single point on a slab in our DFT code, with a search for lower electronic states, 5 runs (116 to 117 atoms): 51 to 2,263 s each on 16 vCPUs (AMD EPYC, Intel Xeon).", "a search for a fragment's poses with the learned potential PET-MAD (101 atoms): 42 s on 16 vCPUs (AMD EPYC).", "a search for a fragment's poses among spectators with the learned potential PET-MAD (117 atoms): 840 s on 16 vCPUs (Intel Xeon).", "r²SCAN+rVV10 single point on a slab in our DFT code, with a search for lower electronic states, 3 runs (116 to 117 atoms): 342 to 611 s each on 16 vCPUs (AMD EPYC, Intel Xeon).", "optB88-vdW single point on a slab in our DFT code, with a search for lower electronic states, 3 runs (116 to 117 atoms): 93 to 152 s each on 16 vCPUs (AMD EPYC, Intel Xeon).", "RPBE single point on a slab in our DFT code, with a search for lower electronic states, 3 runs (116 to 117 atoms): 144 to 187 s each on 16 vCPUs (Intel Xeon).", "rev-vdW-DF2 force constants of an adsorbate by finite differences in our DFT code (117 atoms): 169 s on 16 vCPUs (AMD EPYC)."]}